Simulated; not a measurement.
{"formula": "KNaCoO3", "space_group": "C2/c", "property": "effective masses", "method": {"name": "r²SCAN+U without spin–orbit coupling or phonons, as the bare bands' conductivity masses, averaged over each edge's carriers at 300 K", "program": "The DFT code and BoltzTraP2 26.3.1"}, "notes": ["A carrier's mass is the harmonic mean over directions.", "The distance to the next band is the least at one k-point, among the states within 0.1 eV of the edge.", "The moments are held in their order, which a real crystal may have lost at 300 K. Another order, even of nearly the same energy, can halve or double a heavy mass.", "Values are capped at 50 mₑ. A heavier mass is only rough, and the interpolation's noise can make it far too light.", "These masses can depend strongly on the U, and with the same U two codes differed by a quarter in one of our tests. Real carriers in such a crystal may hop as small polarons, which are left out.", "Coordinates of k are in the reciprocal axes of the conventional cell.", "The remaining notes are on the crystal's structure and ground state.", "In our tests on oxides, the gap in r²SCAN with a U missed measured ones by 0.5 eV on average, and was about as often too wide as too narrow.", "r²SCAN+U can choose the wrong magnetic order, or give one to a crystal that really has none."], "caution": "Some of these results are doubtful; see the notes after them.", "structure": {"cell": {"a": 5.596, "b": 10.947, "c": 5.274, "beta": 98.64}, "sites": [["K", "4e", 0, 0.2444, 0.25], ["Na", "4e", 0, 0.9224, 0.25], ["Co", "4e", 0, 0.5558, 0.25], ["O", "4e", 0, 0.7138, 0.25], ["O", "8f", 0.2076, 0.4629, 0.5036]], "relaxed_in": "r²SCAN+U (U = 2.3 eV on Co)", "starting_structure": "a calculated one from the Alexandria database"}, "values": {"electron_mass_mₑ": 2.4, "electron_masses_by_direction_mₑ": {"at 2° from c": 1.2, "at 2° from the normal to the bc plane": 2.4, "along b": "over 50"}, "electron_density_of_states_mass_mₑ": 5.1, "effective_density_of_conduction_states_at_300_K_per_cm3": 2.9e+20, "conduction_bottom_at": "near k = (0.49, 0, −0.49)", "distance_to_the_next_conduction_band_of_its_spin_eV": 0.75, "hole_mass_mₑ": 5.0, "hole_masses_by_direction_mₑ": {"at 14° from the normal to the ab plane": 2.2, "at 14° from a": 8.7, "along b": 36}, "hole_density_of_states_mass_mₑ": 9.9, "effective_density_of_valence_states_at_300_K_per_cm3": 7.9e+20, "valence_top_at": "near k = (0.4, 1, −0.43)", "distance_to_the_next_valence_band_of_its_spin_eV": 0.0}, "ground_state": {"method": "r²SCAN+U", "program": "dft", "energy_above_hull_meV_per_atom": 31, "magnetic_order": "antiferromagnetic"}, "notes_on_the_results": {"notes": ["The conduction band comes within 0.02 eV of its bottom at the zone-boundary point k = (0.5, 0.5, −0.5) too.", "Electrons, whose edge lies at a point near k = (0.49, 0, −0.49): 1.23 mₑ at 2° from c, 2.36 at 2° from the normal to the bc plane and 270 along b, with a harmonic mean of 2.42. Their band comes within 0.02 eV of that edge at the zone-boundary point k = (0.5, 0.5, −0.5), where the gap counts as direct. Their density-of-states mass, with all bands and valleys, is 5.06 mₑ. At the edge's own wavevector, the next band of its spin lies 0.86 eV higher. Among the states within 0.1 eV of the edge, that vertical distance falls to about 0.75 eV.", "The valence band comes within 0.02 eV of its top at the zone-boundary point k = (0.5, 0.5, −0.5) too.", "HSE06 puts the valence top at zone-boundary point k = (0, 0, 0.5), so the holes' masses may differ from these.", "The gap of these bands, 1.07 eV, is well under HSE06's, 2.30, but HSE06 can overstate the gaps of such compounds, so either may be the nearer."], "on_the_method": {"known_error": "We have no test on magnets or on bands as narrow as its holes', whose masses depend strongly on the functional and the U, and whose real carriers often hop as small polarons."}}, "run_times": {"this_property": ["r²SCAN+U single point with band energies, 6 runs (12 atoms, 270 k-points, spin-polarised): from 21 s (bands at 1 k-point) to 51 s (bands at 320 k-points) on 16 vCPUs, summing to 3.5 min.", "BoltzTraP2, band interpolation and Boltzmann transport (12 atoms, 6 bands, 628 irreducible k-points): 11 s on 4 vCPUs (AMD EPYC).", "Together these used 56 vCPU-minutes."]}}